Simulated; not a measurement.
{"formula": "Ba2Pd", "space_group": "P6_3mc", "property": "optical response and colour of a metal", "method": {"name": "r²SCAN+rVV10", "program": "dft", "known_error": "In our tests on 21 metals, its reflectance near 633 nm missed the measured one by 4 percentage points in the median, but by 19 to 28 in copper, TiN and AuAl₂, and in an earlier test by 38 in VN."}, "notes": ["The spectrum is that of independent particles, without local fields or spin–orbit coupling. The free electrons' damping isn't calculated, but taken as 0.1 eV. The transitions between bands are smeared by 0.1 eV, and their lifetimes, which would smooth peaks and dips, are left out.", "A reflectance is a flat surface's at normal incidence, and the colour is that of its mirror reflection in daylight. They and ε are means over polarisations. The film is free-standing and has that mean ε, and the sunlight is AM1.5G. The sphere is far smaller than the wavelength, and a value for a range is a mean over photon energy. The dip is the lowest clear local minimum from 390 to 750 nm, and its place is only rough.", "Local fields would change ε most for light polarised perpendicular to its layers.", "The lowest plasmon is taken as the first energy at which ε₁ rises through zero with an ε₂ under 2, or under 5 if that zero is sharp. The strongest peak of energy loss can lie far higher."], "structure": {"cell": {"a": 4.567, "c": 14.919}, "sites": [["Ba", "2a", 0, 0, 0], ["Ba", "2b", "1/3", "2/3", 0.2302], ["Pd", "2b", "1/3", "2/3", 0.6149]], "relaxed_in": "r²SCAN+rVV10", "starting_structure": "a calculated one from the Open Quantum Materials Database"}, "values": {"unscreened_plasma_energy_of_free_electrons_eV": 2.14, "least_unscreened_plasma_energy_over_polarisations_eV": 2.09, "polarisation_of_plasmon_and_onset": "none, as they are those of the mean ε", "lowest_plasmon_eV": 6.11, "interband_onset_eV": null, "reflectance_percent": {"450 nm": 33, "550 nm": 46, "633 nm": 45, "650 nm": 44}, "permittivity_at_633_nm": {"ε1": -0.98, "ε2": 10}, "dip_in_reflectance": {"wavelength_nm": 460, "reflectance_percent": 33}, "interband_ε2": {"0.5 eV": 36, "0.75 eV": 25, "1 eV": 23, "1.25 eV": 17, "1.5 eV": 10, "2 eV": 10, "3 eV": 6.3, "5 eV": 2.5}, "plasmonic_quality_−ε1/ε2_at_633_nm": 0.09, "colour_CIELAB": {"L*": 73, "a*": -3, "b*": 13, "C*": 14}, "sunlight_absorbed_by_an_opaque_piece_percent": 52, "daylight_through_a_10_nm_film_percent": 46, "width_of_hyperbolic_range_eV": 0.0, "absorption_of_a_small_sphere_in_water_um2_per_um3": {"400 to 700 nm": 32, "700 to 1350 nm": 11}, "mean_interband_ε2_from_800_to_2500_nm": 22}, "ground_state": {"method": "r²SCAN+rVV10", "program": "dft", "energy_above_hull_meV_per_atom": 0, "magnetic_order": "none"}, "notes_on_the_results": {"notes": ["The free electrons' plasma energy is 2.14 eV (2.1 across c and 2.2 along c). The mean ε₁ first rises through zero at 0.87 eV, but with an ε₂ of 22 that is too damped to count as a plasmon. The lowest zero that is sharp, or has little loss, is the plasmon at 6.11 eV. By axis, the lowest plasmons are: 6.04 eV (a zero at 0.78 eV is too damped) across c and 3.41 eV (a zero at 2.50 eV is too damped) along c.", "Up to 8 eV, the mean ε₂ of the transitions between bands has a local peak of 2.0 at 6.8 eV. It is already over 1 at 0.3 eV, the lowest energy that is looked at, so no onset is given. A clear window, in which it stays under 1 just above the plasmon, is looked for only where the plasmon lies under 5 eV.", "At 633 nm, depending on the polarisation, it reflects 46% across c and 42% along c, a contrast of 4 points.", "The absorption of a small sphere of it in water has no strong, clear peak between 0.5 and 5 eV, but rises to 160 μm² per μm³ by 5 eV. The sphere's plasmon needs ε₁ near −3.5 and a small ε₂.", "From 2.51 eV to 3.16 eV, ε₁ is negative for one polarisation and positive for another, and that is the widest of several such stretches. But to count as hyperbolic it has to be larger in size than ε₂ in both, and no such range is 0.05 eV wide. Within that stretch it comes nearest at 2.62 eV, where ε is −1.2 + 5.8i across c and 0.93 + 4.4i along c."]}, "run_times": {"this_property": ["r²SCAN+rVV10 single point with independent-particle optics (6 atoms, 300 k-points, 139 bands, k·p interpolation between the k-points): 52 s on 4 vCPUs (AMD EPYC)."]}}